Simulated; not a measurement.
{"formula": "RbNa2InBr6", "space_group": "R3", "property": "band gap", "method": {"name": "HSE06, without phonons or spin–orbit coupling, but for the values that name the coupling", "program": "dft", "known_error": "In our tests on 31 oxides and halides of Zn, Cd, Ga, In, Ge, Sn or Sb, HSE06's gap was nearly always narrower than the measured one, by 0.55 eV on average."}, "notes": ["HSE06's band edges were sought on its k-mesh, at points where the ground state's bands lie at or near their edges, and where its own levels pointed to a narrower gap. So a place that symmetry doesn't fix is usually taken from those bands, and is only rough.", "The change that spin–orbit coupling makes to the gap is from HSE06 made self-consistent with it.", "Coordinates of k are in the reciprocal axes of the conventional cell."], "values": {"band_gap_eV": 3.94, "gap_type": "indirect", "valence_top_at": "near k = (0, 0.33, 0.92)", "conduction_bottom_at": "Γ", "least_direct_gap_eV": 4.01, "least_direct_gap_at": "Γ", "band_gap_with_spin_orbit_eV": 3.8, "valence_top_with_spin_orbit_at": "near k = (0, 0, 1.13)", "least_direct_gap_with_spin_orbit_eV": 3.84}, "structure": {"cell": {"a": 7.395, "c": 20.256}, "sites": [["Rb", "3a", 0, 0, 0], ["Na", "3a", 0, 0, 0.1945], ["Na", "3a", 0, 0, 0.7149], ["In", "3a", 0, 0, 0.5253], ["Br", "9b", 0.0271, 0.3617, 0.1186], ["Br", "9b", 0.0873, 0.734, 0.2752]], "relaxed_in": "r²SCAN+rVV10", "starting_structure": "a calculated one from the Alexandria database"}, "ground_state": {"method": "r²SCAN+rVV10", "program": "dft", "energy_above_hull_meV_per_atom": 47, "band_gap_eV": 3.25, "magnetic_order": "none"}, "run_times": {"this_property": ["HSE06 single point with band energies (10 atoms, 16 k-points, bands at 3 k-points): 10 s on 16 vCPUs (AMD EPYC).", "r²SCAN+SOC single point with band energies (10 atoms, 25 k-points, with a search for the band edges over many further k-points): 14 s on 16 vCPUs (Intel Xeon).", "HSE06+SOC single point with band energies (10 atoms, 16 k-points, bands at 2 k-points): 3.7 min on 16 vCPUs (Intel Xeon).", "r²SCAN single point, 2 runs (10 atoms): 12 s (3×3×3 k-mesh) and 24 s (5×5×5 k-mesh) on 4 vCPUs (Intel Xeon).", "r²SCAN single point with band energies, 2 runs (10 atoms, 3×3×3 k-mesh): 25 s (bands at 26 k-points) and 35 s (bands at 51 k-points) on 4 vCPUs (Intel Xeon).", "Together these used 72 vCPU-minutes."]}}